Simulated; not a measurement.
{"formula": "Ba3Zn10In", "space_group": "Immm", "property": "orbital make-up of the electronic states", "method": {"name": "r²SCAN, with Löwdin's projections of the states", "program": "our DFT code", "known_error": "In our tests on 61 crystals, our DFT code and VASP agreed within 0.05 eV on a centre and 1 point on a share nine times in ten, but another choice of orbitals often changes a share by 10 to 60% of itself, and typically moves a centre by 0.1 eV, or by 0.3 for an early metal's d and 0.7 for a metal's p."}, "notes": ["Our DFT code projects the states on free atoms' orbitals, made orthogonal by Löwdin's method, and our own script averages over energy, so counts and shares are approximate.", "A shell's centre is the mean energy of the middle 80% of its filled states, over all its element's atoms, and its marks are the means around their 10% and 90% points. Its count includes its share of the bonds, so a formally empty shell has one too.", "In our tests against measurement (in arXiv:1505.05245 and arXiv:2007.11150), r²SCAN put the d states of Zn and Cd 1.6 to 3.2 eV too high.", "Energies are from the Fermi level, and states are counted down to −17 eV. A shell may have gaps between its marks, so its centre is a mean and needn't be a level. Weight in a distant band can pull a mark far out, and the centre too.", "Densities of states are of both spins, and are converged to about 5%, except beside narrow peaks and in dips. Those at the Fermi level are averaged over about 0.1 eV, so beside a steep edge they take in its tail.", "The empty d shell of Ba is projected on for the shares, and not for the counts.", "The d shell of Ba is wide enough to take in part of the neighbours' states, so its weight at the Fermi level can be too high.", "These states are calculated without spin–orbit coupling, which would split Ba 5p and In 5p."], "caution": "Some of these results are doubtful; see the notes after them.", "values": {"filled_shells": {"Ba 5p": {"electrons_per_atom": 6.0, "centre_eV": -13.59, "lower_mark_eV": -14.0, "upper_mark_eV": -12.9}, "Zn 3d": {"electrons_per_atom": 10.0, "centre_eV": -7.4, "lower_mark_eV": -7.7, "upper_mark_eV": -7.0}, "In 5s": {"electrons_per_atom": 1.7, "centre_eV": -5.32, "lower_mark_eV": -7.9, "upper_mark_eV": -1.9}, "In 5p": {"electrons_per_atom": 3.5, "centre_eV": -2.17, "lower_mark_eV": -6.3, "upper_mark_eV": -0.4}}, "states_at_the_fermi_level_per_eV_per_atom": 0.4, "mean_states_per_eV_per_atom_in_ranges_from_the_fermi_level": {"−1.5 to 0 eV": 0.43, "−0.3 to 0 eV": 0.44, "0 to 0.3 eV": 0.46, "0 to 1.5 eV": 0.44}, "shares_at_the_fermi_level_percent": {"Ba 5d": 40, "In 5p": 10, "In 5s": 1, "Zn 3d": 1, "the rest": 48}, "states_at_the_fermi_level_per_eV_per_atom_of_its_element": {"Ba 5d": 0.75, "Zn 3d": 0.005, "In 5s": 0.056, "In 5p": 0.57}}, "structure": {"cell": {"a": 4.698, "b": 9.534, "c": 14.028}, "sites": [["Ba", "2a", 0, 0, 0], ["Ba", "4i", 0, 0, 0.3013], ["Zn", "4h", 0, 0.2067, 0.5], ["Zn", "8l", 0, 0.2752, 0.1415], ["Zn", "8l", 0, 0.3559, 0.3398], ["In", "2d", 0.5, 0, 0.5]], "relaxed_in": "r²SCAN", "starting_structure": "a guess, made by putting other elements into another crystal's structure, and relaxing or resizing it with learned potentials"}, "ground_state": {"method": "r²SCAN", "program": "our DFT code", "energy_above_hull_meV_per_atom": 113, "magnetic_order": "none"}, "notes_on_the_results": {"notes": ["Within 1.5 eV of the Fermi level the density of states, per eV and atom and averaged over about 0.1 eV, is highest (0.59) at −0.45 eV. Within 1.5 eV of the Fermi level it is lowest (0.25) at −1.40 eV.", "The rest of the states lies in shells that aren't named, such as most elements' outer s, or in no orbital, as between the atoms. At the Fermi level it is so large that the named shells are a poor description. Most metals' empty p shells aren't projected on, so their neighbours' counts and shares take in part of that weight.", "The remaining notes are on the crystal's structure and ground state.", "Started from a learned potential's guess instead, DFT relaxes the crystal into another form, with space group Immm and 23.05 Å³ per atom, which is 20 meV per atom lower, and which the energy above the hull doesn't count."]}, "run_times": {"this_property": ["Our DFT code, r²SCAN single point with density of states, 2 runs (14 atoms, 9×9×9 k-mesh, 16×16×16 k-mesh for the density of states): 84 s to 2.0 min each on 16 vCPUs (AMD EPYC).", "Of these, the runs added for the analysis of the shells (methods run: r²SCAN) used 32 vCPU-minutes.", "Of these, the runs added for the analysis of the Fermi level (methods run: r²SCAN) used 22 vCPU-minutes.", "A calculation may also rest on runs that weren't added for it."]}}